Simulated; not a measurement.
{"formula": "RbKPdH2", "space_group": "I4mm", "property": "electric field gradients and quadrupole couplings", "method": {"name": "r²SCAN", "program": "dft", "known_error": "In our tests on 74 crystals, 83 quadrupole couplings of various elements lay typically 10% from the measured ones, and within 25% four times in five, though small ones can be far off."}, "notes": ["The gradients are for atoms at rest. Vzz is the tensor's principal value of largest size. A coupling is the size of eQVzz/h, for the isotope's tabulated quadrupole moment Q (Stone, IAEA, INDC(NDS)-0833, 2021). A site's number counts its element's sites in the structure's order.", "Our tests had no ²H.", "The remaining notes are on the crystal's structure and ground state.", "The gap in r²SCAN is typically 20 to 30% too narrow, by our tests."], "values": {"sites": {"Rb": {"Vzz_1e21_V_per_m2": 4.81, "asymmetry": 0.0, "isotope": "87Rb", "quadrupole_coupling_size_MHz": 15.5, "highest_NQR_line_MHz": 7.76}, "K": {"Vzz_1e21_V_per_m2": 2.22, "asymmetry": 0.0, "Vzz_axis": "along c (towards a neighbouring H)", "isotope": "39K", "quadrupole_coupling_size_MHz": 3.23, "highest_NQR_line_MHz": 1.61}, "Pd": {"Vzz_1e21_V_per_m2": null}, "H1": {"Vzz_1e21_V_per_m2": 0.78, "asymmetry": 0.0, "isotope": "2H", "quadrupole_coupling_size_MHz": 0.054, "highest_NQR_line_MHz": 0.04}, "H2": {"Vzz_1e21_V_per_m2": 0.9, "asymmetry": 0.0, "isotope": "2H", "quadrupole_coupling_size_MHz": 0.062, "highest_NQR_line_MHz": 0.047}}}, "structure": {"cell": {"a": 4.209, "c": 12.553}, "sites": [["Rb", "2a", 0, 0, 0], ["K", "2a", 0, 0, 0.2697], ["Pd", "2a", 0, 0, 0.6383], ["H", "2a", 0, 0, 0.5023], ["H", "2a", 0, 0, 0.7718]], "relaxed_in": "r²SCAN", "starting_structure": "a calculated one from the Open Quantum Materials Database"}, "ground_state": {"method": "r²SCAN", "program": "dft", "energy_above_hull_meV_per_atom": 6, "magnetic_order": "none"}, "notes_on_the_results": {"notes": ["In 10²¹ V/m², Vzz comes out as −25.3 (asymmetry 0.00) at Pd. That isn't given as a value, since it's what is left of large parts that cancel, on which our codes have disagreed."]}, "run_times": {"this_property": ["r²SCAN single point with electric field gradients (5 atoms, 400 k-points): 3 s on 4 vCPUs (AMD EPYC)."]}}